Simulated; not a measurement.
{"series": "A free film of a compound in the phase wurtzite (P6₃mc) with (0001) faces, 7 layers of cations thick, at its crystal's own lattice, bare", "what_changes": "the compound", "about": "These values are gathered from the members' own records, and the series may have further members that aren't given here. A pair of members is compared in the methods that have both. The methods disagree on it if two put it in opposite orders, each by more than any stated margin, and it's otherwise too close to tell if one is within that margin. Signs are counted likewise. A percentage is null where the mean size is within the margin. Agreement between methods doesn't show that they're right.", "quantities": [{"quantity": "the film's energy over the compound's usual crystal, in meV per cation", "methods_and_checks": ["Single points, in VASP unless another code is named, on r²SCAN+rVV10 structures that the learned potential PET-MAD searched, at 0 K with static nuclei. One-shot HSE06 is HSE06's energy and levels on r²SCAN+rVV10's orbitals, without self-consistency. r²SCAN+rVV10's bare surface energies, as means over Wulff shapes, against 17 measured on oxides, nearly all by calorimetry on powders: 28% off on average (our mark is 25%), and 7 are too large in size; the changes between them are 79% off (mark 50%), and 37 of 49 go the right way. This missed our marks. The measurements disagree too: monoclinic ZrO2 has 3.45 J/m² by its heat of solution (Radha et al., 2009), and 1.93 by that of adsorbing water (Drazin and Castro, 2015). r²SCAN+rVV10's shifts of the outer atoms, against 18 from diffraction on TiO2, Al2O3, MgO and ZnO: 64% off on average (our mark is 40%), and 12 are too large in size; 16 of 18 have the right sign. This missed our marks. A search with twice the effort, from another seed, found a lower form, by over 0.02 J/m², in 0 of 40 bare films that keep their phase. The largest gain was 0.00 J/m², or 0% of their mean surface energy. The records give the forms so found, but a film with no such start may have missed as much."], "members": [{"member": "AlN", "note": "A film that we count as having left this phase is 0.32 J/m² lower in r²SCAN+rVV10. Its faces have over 11 μC/cm² of uncancelled charge. The gap of the film is closed in r²SCAN+rVV10, so electrons may have moved between its faces or into empty states. Its k-mesh is then too coarse, so its energies and the vacuum's step are unsure, and no band edge is given. Any faces with which it leaves its phase are passed over, so its faces needn't be those that it has at other thicknesses.", "r²SCAN+rVV10": 602.1, "r²SCAN": 576.7, "PBEsol": 543.5, "LDA": 558.0}, {"member": "GaN", "note": "Its faces have over 11 μC/cm² of uncancelled charge. The gap of the film is closed in r²SCAN+rVV10, so electrons may have moved between its faces or into empty states. Its k-mesh is then too coarse, so its energies and the vacuum's step are unsure, and no band edge is given.", "r²SCAN+rVV10": 553.4, "r²SCAN": 520.8, "PBEsol": 487.1, "LDA": 508.0}, {"member": "ZnO", "note": "Its faces have over 11 μC/cm² of uncancelled charge. The gap of the film is closed in r²SCAN+rVV10, so electrons may have moved between its faces or into empty states. Its k-mesh is then too coarse, so its energies and the vacuum's step are unsure, and no band edge is given.", "r²SCAN+rVV10": 334.7, "r²SCAN": 311.0, "PBEsol": 278.7, "LDA": 287.1}], "agreement": {"margin": 3.0, "all methods": {"on_each_member's_sign": {"agree": 3, "disagree": 0}, "on_each_pair's_order": {"agree": 3, "disagree": 0}}, "r²SCAN against r²SCAN+rVV10": {"on_each_member's_sign": {"agree": 3, "disagree": 0}, "on_each_pair's_order": {"agree": 3, "disagree": 0}, "mean_difference": -27.2, "mean_absolute_difference_as_percent_of_the_mean_size": 5.5, "mean_absolute_difference_in_changes_between_members_as_percent_of_their_mean_size": 3.3}, "PBEsol against r²SCAN+rVV10": {"on_each_member's_sign": {"agree": 3, "disagree": 0}, "on_each_pair's_order": {"agree": 3, "disagree": 0}, "mean_difference": -60.3, "mean_absolute_difference_as_percent_of_the_mean_size": 12.1, "mean_absolute_difference_in_changes_between_members_as_percent_of_their_mean_size": 3.9}, "LDA against r²SCAN+rVV10": {"on_each_member's_sign": {"agree": 3, "disagree": 0}, "on_each_pair's_order": {"agree": 3, "disagree": 0}, "mean_difference": -45.7, "mean_absolute_difference_as_percent_of_the_mean_size": 9.2, "mean_absolute_difference_in_changes_between_members_as_percent_of_their_mean_size": 1.3}}}, {"quantity": "the vacuum's level beside the polarisation's negative face, over that beside its positive one, in eV", "methods_and_checks": ["Single points, in VASP unless another code is named, on r²SCAN+rVV10 structures that the learned potential PET-MAD searched, at 0 K with static nuclei. One-shot HSE06 is HSE06's energy and levels on r²SCAN+rVV10's orbitals, without self-consistency. It hasn't been checked against measurements. A search with twice the effort, from another seed, found a lower form, by over 0.02 J/m², in 0 of 40 bare films that keep their phase. The largest gain was 0.00 J/m², or 0% of their mean surface energy. The records give the forms so found, but a film with no such start may have missed as much."], "members": [{"member": "AlN", "note": "A film that we count as having left this phase is 0.32 J/m² lower in r²SCAN+rVV10. Its faces have over 11 μC/cm² of uncancelled charge. The gap of the film is closed in r²SCAN+rVV10, so electrons may have moved between its faces or into empty states. Its k-mesh is then too coarse, so its energies and the vacuum's step are unsure, and no band edge is given. Any faces with which it leaves its phase are passed over, so its faces needn't be those that it has at other thicknesses.", "r²SCAN+rVV10": 2.3, "r²SCAN": 2.36, "PBEsol": 2.21, "LDA": 2.41}, {"member": "GaN", "note": "Its faces have over 11 μC/cm² of uncancelled charge. The gap of the film is closed in r²SCAN+rVV10, so electrons may have moved between its faces or into empty states. Its k-mesh is then too coarse, so its energies and the vacuum's step are unsure, and no band edge is given.", "r²SCAN+rVV10": 2.24, "r²SCAN": 2.3, "PBEsol": 2.16, "LDA": 2.27}, {"member": "ZnO", "note": "Its faces have over 11 μC/cm² of uncancelled charge. The gap of the film is closed in r²SCAN+rVV10, so electrons may have moved between its faces or into empty states. Its k-mesh is then too coarse, so its energies and the vacuum's step are unsure, and no band edge is given.", "r²SCAN+rVV10": 3.8, "r²SCAN": 3.88, "PBEsol": 3.73, "LDA": 3.82}], "agreement": {"margin": 0.05, "all methods": {"on_each_member's_sign": {"agree": 3, "disagree": 0}, "on_each_pair's_order": {"agree": 2, "disagree": 0, "too_close_to_tell": 1}}, "r²SCAN against r²SCAN+rVV10": {"on_each_member's_sign": {"agree": 3, "disagree": 0}, "on_each_pair's_order": {"agree": 3, "disagree": 0}, "mean_difference": 0.0667, "mean_absolute_difference_as_percent_of_the_mean_size": 2.4, "mean_absolute_difference_in_changes_between_members_as_percent_of_their_mean_size": 1.3}, "PBEsol against r²SCAN+rVV10": {"on_each_member's_sign": {"agree": 3, "disagree": 0}, "on_each_pair's_order": {"agree": 2, "disagree": 0, "too_close_to_tell": 1}, "mean_difference": -0.08, "mean_absolute_difference_as_percent_of_the_mean_size": 2.9, "mean_absolute_difference_in_changes_between_members_as_percent_of_their_mean_size": 1.3}, "LDA against r²SCAN+rVV10": {"on_each_member's_sign": {"agree": 3, "disagree": 0}, "on_each_pair's_order": {"agree": 3, "disagree": 0}, "mean_difference": 0.0533, "mean_absolute_difference_as_percent_of_the_mean_size": 1.9, "mean_absolute_difference_in_changes_between_members_as_percent_of_their_mean_size": 5.8}}}, {"quantity": "the polar shift in the film's middle, as a percentage of the crystal's", "methods_and_checks": ["Single points, in VASP unless another code is named, on r²SCAN+rVV10 structures that the learned potential PET-MAD searched, at 0 K with static nuclei. One-shot HSE06 is HSE06's energy and levels on r²SCAN+rVV10's orbitals, without self-consistency. It hasn't been checked against measurements. A search with twice the effort, from another seed, found a lower form, by over 0.02 J/m², in 0 of 40 bare films that keep their phase. The largest gain was 0.00 J/m², or 0% of their mean surface energy. The records give the forms so found, but a film with no such start may have missed as much."], "members": [{"member": "AlN", "note": "A film that we count as having left this phase is 0.32 J/m² lower in r²SCAN+rVV10. Its faces have over 11 μC/cm² of uncancelled charge. The gap of the film is closed in r²SCAN+rVV10, so electrons may have moved between its faces or into empty states. Its k-mesh is then too coarse, so its energies and the vacuum's step are unsure, and no band edge is given. Any faces with which it leaves its phase are passed over, so its faces needn't be those that it has at other thicknesses.", "r²SCAN+rVV10": 84.0}, {"member": "GaN", "note": "Its faces have over 11 μC/cm² of uncancelled charge. The gap of the film is closed in r²SCAN+rVV10, so electrons may have moved between its faces or into empty states. Its k-mesh is then too coarse, so its energies and the vacuum's step are unsure, and no band edge is given.", "r²SCAN+rVV10": 91.0}, {"member": "ZnO", "note": "Its faces have over 11 μC/cm² of uncancelled charge. The gap of the film is closed in r²SCAN+rVV10, so electrons may have moved between its faces or into empty states. Its k-mesh is then too coarse, so its energies and the vacuum's step are unsure, and no band edge is given.", "r²SCAN+rVV10": 75.0}]}]}